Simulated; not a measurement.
{"formula": "La3CuSiS7", "space_group": "P6_3", "property": "point defect", "of": {"defect": "Cu vacancy"}, "method": {"name": "HSE06 supercell at one k-point, with the atoms held where r²SCAN left them after a search in PBEsol, and corrected for its size", "program": "VASP 6.6.1, with our DFT code for the band gap and the permittivities, and pydefect 0.10.1 for the correction", "known_error": "This sort of defect wasn't checked systematically, but donors' levels deeper than 0.1 eV were 0.3 eV from measured ones on average, and anion vacancies' 0.5 eV; it binds localised holes less deeply than our study in r²SCAN, by up to 2 eV in the widest gaps."}, "notes": ["Charges from +1 to −1 were calculated, in a supercell of 48 atoms whose images lie 10.4 Å apart. There, at one mean-value k-point, away from Γ, VASP relaxed nine defect structures with PBEsol, and then, with r²SCAN, the best at each charge that the defect held. A relaxation stops, often at its first step in the second functional, once it is predicted to gain under 4 meV more in the first or 8 meV in the second, and that gain is counted. One that runs out of steps may have up to 50 meV left. The size correction (after Kumagai and Oba) uses a static permittivity of 14.1 to 15.8 by axis.", "Only the nearest neighbours are listed, so longer bonds may be left out.", "The remaining notes are on the crystal's structure and ground state.", "r²SCAN puts Cu's and Ag's filled d levels too high, so such a compound's gap is typically 0.6 to 1.1 eV too narrow, and can close."], "caution": "Some of these results are doubtful; see the notes after them.", "structure": {"cell": {"a": 10.358, "c": 5.851}, "sites": [["La", "6c", 0.1233, 0.3568, 0], ["Cu", "2a", 0, 0, 0.0223], ["Si", "2b", "1/3", "2/3", 0.4138], ["S", "2b", "1/3", "2/3", 0.7732], ["S", "6c", 0.0843, 0.2466, 0.5135], ["S", "6c", 0.1161, 0.5899, 0.2752]], "relaxed_in": "r²SCAN", "starting_structure": "a calculated one from the Materials Project"}, "values": {"host_band_gap_eV": 2.67, "stable_charges": [1, -1], "further_charges_may_be_stable": true, "transition_levels": [{"charges": "+1/-1", "above_valence_band_eV": 0.37, "below_conduction_band_eV": 2.3}]}, "ground_state": {"method": "r²SCAN", "program": "our DFT code", "energy_above_hull_meV_per_atom": 0, "magnetic_order": "none"}, "notes_on_the_results": {"notes": ["VASP then ran HSE06 on three of the defect's structures and on the perfect cell, with the atoms held. Those are the states that were stable in r²SCAN or might become so, and the hybrid hasn't tested any other charge. The valence-band top is the perfect cell's highest level, moved by r²SCAN's step from its k-point to the true top, and the gap of 2.7 eV is HSE06's by our DFT code.", "As the Fermi level rises through the gap, the defect's charge goes from +1 to −1. (+1/−1) lies 0.37 eV above the valence-band top and 2.30 eV below the conduction-band bottom. It takes more than one electron at once, but there the charge 0 lies 0.06 eV higher, so near that a negative U isn't shown.", "Counting from the valence-band top, the study from r²SCAN's energies, in the same gap, has (+1/0) unsettled at 0.13 eV; (0/−1) at 0.42 eV. That study's energy at a charge of 0 isn't plain r²SCAN's, whose self-interaction tends to spread a carrier. The trapped hole's energy is taken from its orbital, as calculated in the same structure without that carrier.", "At a charge of −1, its 3 nearest S (at first 2.25 Å away) move about 0.1 Å outwards. At a charge of +1, one S atom nearby moves 1.0 Å towards the site, and then has 1 S at 2.10 Å, while one other S atom moves 0.9 Å towards the site.", "With self-interaction taken out, the study in r²SCAN traps a hole 0.42 eV from the valence-band top, at a charge of 0. Methods can differ by half an eV or more on such a carrier, even on one structure.", "Much of the conduction-band bottom lies on La, whose 4f levels r²SCAN misplaces, so the defect's levels are less sure than usual.", "The study in r²SCAN has these doubts, which the hybrid hasn't tested. With the Fermi level at the valence-band top, Si on Cu's site and a distant vacancy of Si together cost 1.0 eV less, so there this vacancy may turn into such a pair.", "HSE06 often makes so wide a gap too narrow, by a few tenths of an eV or, in the widest, by over 2 eV, so levels may lie further from one edge or both than is given, and one just inside the true gap may be missed."]}, "run_times": {"this_property": ["Our DFT code, r²SCAN single point (24 atoms, 36 k-points): 25 s on 4 vCPUs (AMD EPYC).", "Our DFT code, HSE06 single point with band energies (24 atoms, 36 k-points, bands at 2 k-points): 3.6 min on 32 vCPUs (AMD EPYC).", "Our DFT code, r²SCAN single point with band energies (24 atoms, 45 k-points, bands at 4 k-points): 33 s on 4 vCPUs (AMD EPYC).", "Our DFT code, r²SCAN DFPT Γ-point phonons, permittivity and Born charges with their ground state (24 atoms, 45 k-points, further k-points of its own for the field's response): 2.7 min on 16 vCPUs (AMD EPYC).", "pydefect, finite-size charge corrections, 13 runs: 2 to 4 s each on 4 vCPUs, summing to 29 s.", "Its runs, timed or not, include those on the perfect crystal, and the semilocal search for the defect's structures."]}}